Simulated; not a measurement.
{"material": "amorphous Al₀.₈In₀.₂O₁.₅ on GaN", "family": "amorphous insulators on GaN and silicon carbide", "design": {"channel": "GaN", "host": "Al", "guest": "In", "share": 0.2, "nitrogen": 0}, "what": "one cell of amorphous Al₀.₈In₀.₂O₁.₅", "formula": "Al40In10O75", "method": "Quenched from the melt with the learned potential PET-MAD, which also gave the vibrations, and relaxed with its cell in r²SCAN (our DFT code). The gap with vibrations is from one snapshot, so its difference from the gap at rest is noisy. A gap is at Γ. It passes over one filled level for every 20 anions, and up to as many empty ones that are spread over fewer than ten atoms. Our DFT code is version 0.2.0, and VASP is version 6.6.1, in our patched build r10. PET-MAD gives forces in two ways, as the gradient of its energy and by a quicker direct prediction, which needn't agree with it. This cell was quenched with the gradient, and the glasses in the method's own check against measurements with the direct forces. The optical permittivity is from r²SCAN in VASP.", "check_against_measurements": {"summary": "Barriers for holes were compared with 18 photoemission values from three groups, mostly of simple oxides on GaN. A change of insulator within one group's values was 0.63 eV off, against 1.03 eV for predicting no change, but among the metal oxides alone it was hardly better than predicting no change. Barriers for electrons failed the same check (1.6 eV off, no better than no change), and oxynitrides, the interface's own dipole and the other properties are unchecked.", "properties": {"barrier for holes": {"bar": "missed, with an error in a change of 0.63 eV, where 0.5 was allowed and predicting no change gives 1.03", "least_change_taken_as_resolved": "0.65 eV"}}, "failed": {"barrier for electrons": "an error in a change of 1.63 eV, against a bar of 0.50 and 1.60 for predicting no change"}}, "known_limit": "Against 12 measured cases on GaN and SiC, ten of this method's conduction edges were within about 0.8 eV, as often high as low. MgO's was about 3 eV too low, and that of an oxide of Al and Ti 1.5 eV too high. So a change in the barrier for electrons between insulators was no better than predicting none.", "caveats": ["By our own rule, a cell is partly crystallised if its cations' strongest Bragg peak is over half a perfect crystal's. Glassy ones have 0.15 to 0.4 of it, and some lie between.", "The hybrid's gaps of these glasses can miss those of real films by about 2 eV either way. Silica's is 9.9 eV against a measured 8.9 (Afanas'ev and Stesmans, 2000), and MgO's barriers on GaN are 2.3 eV for holes and 0.1 for electrons, against a measured 1.2 and 2.8 (Supardan and colleagues, 2019)."], "quench_ps": 14.1, "partly_crystallised": false, "density_g_cm3": 3.891, "optical_permittivity_zz": 3.029, "gap_ev": {"r2scan": 3.188, "hse06": 4.263, "dielectric_dependent_pbe0": 5.798, "dielectric_dependent_pbe0_with_vibrations": 5.602}, "cations": {"Al": {"anions_around": 4.425, "median_bond_angstrom": 1.795}, "In": {"anions_around": 5.6, "median_bond_angstrom": 2.165}}, "largest_force_left_ev_angstrom": 0.062, "structure_from_learned_potential": {"lattice_angstrom": [[11.37, 0.0, 0.0], [0.0, 11.37, 0.0], [0.0, 0.0, 11.37]], "sites_fractional": [["Al", 0.6198, 0.8533, 0.2616], ["O", 0.8944, 0.9964, 0.4788], ["O", 0.7066, 0.4663, 0.3056], ["O", 0.3126, 0.8098, 0.3984], ["Al", 0.1539, 0.7018, 0.9171], ["O", 0.7165, 0.1523, 0.4311], ["O", 0.9241, 0.5515, 0.3975], ["Al", 0.6974, 0.6267, 0.8293], ["O", 0.1399, 0.2098, 0.6436], ["In", 0.4265, 0.2075, 0.6248], ["Al", 0.8681, 0.9986, 0.6365], ["O", 0.7841, 0.5504, 0.1047], ["O", 0.5012, 0.2999, 0.4774], ["Al", 0.1277, 0.0902, 0.2735], ["O", 0.3841, 0.3942, 0.6419], ["Al", 0.1487, 0.2419, 0.4767], ["O", 0.6413, 0.9302, 0.8972], ["O", 0.4827, 0.1358, 0.785], ["O", 0.8099, 0.5598, 0.7455], ["O", 0.8682, 0.8283, 0.6614], ["O", 0.8842, 0.9222, 0.884], ["Al", 0.6849, 0.5961, 0.3876], ["O", 0.0548, 0.9441, 0.2737], ["In", 0.8485, 0.4042, 0.2061], ["O", 0.9636, 0.3845, 0.7658], ["Al", 0.2625, 0.4394, 0.9989], ["O", 0.7059, 0.2616, 0.146], ["O", 0.481, 0.1335, 0.2174], ["Al", 0.3218, 0.4775, 0.7557], ["O", 0.298, 0.1701, 0.4981], ["Al", 0.5447, 0.8854, 0.0095], ["Al", 0.4679, 0.685, 0.6719], ["O", 0.4947, 0.0389, 0.5436], ["Al", 0.132, 0.0549, 0.6584], ["Al", 0.7911, 0.2212, 0.0222], ["O", 0.1188, 0.1907, 0.1546], ["Al", 0.3398, 0.8005, 0.2431], ["Al", 0.4507, 0.4597, 0.5123], ["O", 0.9032, 0.3237, 0.0526], ["O", 0.4435, 0.8353, 0.7032], ["Al", 0.0898, 0.3516, 0.6785], ["Al", 0.969, 0.5541, 0.7731], ["Al", 0.3914, 0.49, 0.2243], ["O", 0.8749, 0.3018, 0.3734], ["O", 0.0247, 0.7053, 0.8261], ["Al", 0.0494, 0.5794, 0.3162], ["O", 0.7085, 0.0045, 0.6322], ["Al", 0.0186, 0.8327, 0.1675], ["O", 0.598, 0.5099, 0.495], ["Al", 0.4255, 0.1366, 0.9329], ["O", 0.3921, 0.6148, 0.7871], ["O", 0.0161, 0.6876, 0.2151], ["O", 0.9839, 0.524, 0.9332], ["O", 0.0002, 0.0199, 0.7324], ["In", 0.5739, 0.3669, 0.8754], ["O", 0.8391, 0.0765, 0.0131], ["Al", 0.1987, 0.9082, 0.0021], ["O", 0.2746, 0.8984, 0.1364], ["Al", 0.9254, 0.4184, 0.468], ["O", 0.4976, 0.7392, 0.0], ["O", 0.9939, 0.6107, 0.6221], ["O", 0.6312, 0.6956, 0.278], ["Al", 0.0221, 0.9265, 0.4307], ["O", 0.3774, 0.419, 0.892], ["Al", 0.888, 0.7128, 0.5545], ["O", 0.2547, 0.5943, 0.9666], ["Al", 0.3202, 0.6395, 0.4115], ["Al", 0.3911, 0.013, 0.1758], ["O", 0.7992, 0.4124, 0.5588], ["O", 0.4592, 0.5324, 0.0886], ["O", 0.3703, 0.4858, 0.3826], ["O", 0.4055, 0.6213, 0.5462], ["O", 0.875, 0.1711, 0.6095], ["O", 0.2467, 0.8269, 0.8776], ["O", 0.1389, 0.3496, 0.9907], ["O", 0.4693, 0.8847, 0.2297], ["O", 0.0396, 0.4469, 0.2291], ["O", 0.442, 0.0035, 0.0183], ["O", 0.487, 0.3589, 0.2383], ["O", 0.3434, 0.649, 0.2503], ["O", 0.0125, 0.2023, 0.8963], ["In", 0.5655, 0.9722, 0.7362], ["Al", 0.9932, 0.3631, 0.9328], ["O", 0.6599, 0.9133, 0.3901], ["In", 0.7979, 0.2983, 0.7131], ["Al", 0.967, 0.0519, 0.8972], ["Al", 0.1388, 0.1818, 0.9946], ["O", 0.598, 0.5484, 0.9186], ["O", 0.6628, 0.8901, 0.1136], ["O", 0.0451, 0.1478, 0.3968], ["In", 0.9131, 0.6559, 0.0454], ["In", 0.6749, 0.3298, 0.4213], ["O", 0.2716, 0.9996, 0.6949], ["O", 0.0979, 0.0212, 0.9849], ["O", 0.1364, 0.9787, 0.5192], ["O", 0.7897, 0.7234, 0.9041], ["O", 0.0608, 0.3703, 0.5255], ["O", 0.7365, 0.2677, 0.8832], ["O", 0.5141, 0.2456, 0.9994], ["O", 0.282, 0.0573, 0.2945], ["O", 0.755, 0.6539, 0.5129], ["Al", 0.7008, 0.5302, 0.6206], ["Al", 0.1474, 0.3411, 0.2033], ["O", 0.1705, 0.4664, 0.7418], ["O", 0.0049, 0.7785, 0.4718], ["In", 0.3208, 0.9766, 0.4815], ["O", 0.6346, 0.3954, 0.7055], ["Al", 0.8805, 0.1566, 0.4484], ["O", 0.281, 0.1617, 0.9507], ["Al", 0.7836, 0.9259, 0.0081], ["Al", 0.1125, 0.6879, 0.5518], ["Al", 0.897, 0.7944, 0.8085], ["Al", 0.6452, 0.0254, 0.4867], ["O", 0.1011, 0.7888, 0.0377], ["O", 0.213, 0.7533, 0.6419], ["O", 0.8814, 0.8368, 0.1009], ["O", 0.2731, 0.4175, 0.1516], ["O", 0.6146, 0.6497, 0.6997], ["Al", 0.4293, 0.6042, 0.9454], ["O", 0.1647, 0.6126, 0.424], ["In", 0.6186, 0.615, 0.108], ["O", 0.2081, 0.2981, 0.3407], ["Al", 0.5538, 0.2528, 0.1485], ["Al", 0.288, 0.8514, 0.7296], ["In", 0.3829, 0.2383, 0.3401]]}, "structure_after_r2scan": {"lattice_angstrom": [[11.453, 0.05, -0.244], [0.05, 11.313, -0.006], [-0.244, -0.006, 11.295]], "sites_fractional": [["Al", 0.6226, 0.8573, 0.2631], ["O", 0.895, 0.9981, 0.4777], ["O", 0.7043, 0.4729, 0.2977], ["O", 0.3137, 0.8086, 0.3991], ["Al", 0.1524, 0.6979, 0.9174], ["O", 0.7125, 0.1548, 0.4285], ["O", 0.9233, 0.544, 0.3853], ["Al", 0.6973, 0.6213, 0.8306], ["O", 0.1412, 0.2083, 0.6451], ["In", 0.4263, 0.2097, 0.6262], ["Al", 0.8693, 0.0008, 0.6365], ["O", 0.7915, 0.5545, 0.1032], ["O", 0.5007, 0.2987, 0.4812], ["Al", 0.128, 0.0924, 0.2749], ["O", 0.3838, 0.3959, 0.6418], ["Al", 0.1469, 0.2432, 0.4763], ["O", 0.6394, 0.9324, 0.8999], ["O", 0.4823, 0.1367, 0.7874], ["O", 0.8084, 0.5567, 0.7464], ["O", 0.8651, 0.8302, 0.6581], ["O", 0.8728, 0.9301, 0.8752], ["Al", 0.6806, 0.5979, 0.3862], ["O", 0.0567, 0.9455, 0.2744], ["In", 0.8536, 0.4107, 0.2096], ["O", 0.9641, 0.3846, 0.7651], ["Al", 0.266, 0.434, 0.9966], ["O", 0.7064, 0.2621, 0.1468], ["O", 0.4766, 0.1373, 0.2172], ["Al", 0.3212, 0.4772, 0.7548], ["O", 0.2959, 0.1713, 0.4997], ["Al", 0.546, 0.8854, 0.01], ["Al", 0.4665, 0.6838, 0.6746], ["O", 0.4952, 0.038, 0.5454], ["Al", 0.1339, 0.0533, 0.662], ["Al", 0.7914, 0.2231, 0.0252], ["O", 0.1194, 0.1883, 0.1517], ["Al", 0.3453, 0.8005, 0.246], ["Al", 0.4516, 0.4588, 0.5143], ["O", 0.9019, 0.3274, 0.0536], ["O", 0.4427, 0.8343, 0.707], ["Al", 0.0882, 0.3489, 0.6811], ["Al", 0.9663, 0.554, 0.7722], ["Al", 0.3967, 0.4899, 0.226], ["O", 0.871, 0.3018, 0.3715], ["O", 0.0194, 0.7072, 0.8266], ["Al", 0.0499, 0.577, 0.3144], ["O", 0.7103, 0.0121, 0.6365], ["Al", 0.0215, 0.8346, 0.1662], ["O", 0.5953, 0.5111, 0.4881], ["Al", 0.4231, 0.1365, 0.933], ["O", 0.3936, 0.6134, 0.7887], ["O", 0.0182, 0.6904, 0.2167], ["O", 0.987, 0.5246, 0.9332], ["O", 0.0041, 0.0176, 0.7328], ["In", 0.5735, 0.3629, 0.8712], ["O", 0.8426, 0.0786, 0.0173], ["Al", 0.198, 0.9041, 0.0022], ["O", 0.2773, 0.8984, 0.137], ["Al", 0.9207, 0.4182, 0.4695], ["O", 0.5005, 0.7387, 0.0011], ["O", 0.9913, 0.6095, 0.6203], ["O", 0.6316, 0.6996, 0.2762], ["Al", 0.0218, 0.9285, 0.4306], ["O", 0.3776, 0.4153, 0.8914], ["Al", 0.8869, 0.7168, 0.5528], ["O", 0.2567, 0.5907, 0.9664], ["Al", 0.3172, 0.6373, 0.4113], ["Al", 0.3907, 0.0137, 0.1759], ["O", 0.7963, 0.4129, 0.5558], ["O", 0.4629, 0.531, 0.0913], ["O", 0.3664, 0.4807, 0.3821], ["O", 0.4047, 0.6186, 0.547], ["O", 0.8767, 0.1726, 0.609], ["O", 0.2454, 0.8218, 0.8802], ["O", 0.1381, 0.3493, 0.9968], ["O", 0.4714, 0.8871, 0.2348], ["O", 0.046, 0.4497, 0.2214], ["O", 0.4418, 0.0027, 0.0189], ["O", 0.4981, 0.359, 0.2476], ["O", 0.3458, 0.6479, 0.2514], ["O", 0.0096, 0.2029, 0.8968], ["In", 0.5664, 0.9734, 0.7338], ["Al", 0.9912, 0.3635, 0.9355], ["O", 0.663, 0.9138, 0.3958], ["In", 0.7963, 0.2982, 0.7111], ["Al", 0.9645, 0.0523, 0.8967], ["Al", 0.1391, 0.1789, 0.9935], ["O", 0.6006, 0.5442, 0.9202], ["O", 0.6653, 0.8956, 0.1172], ["O", 0.0433, 0.1478, 0.3955], ["In", 0.9169, 0.6574, 0.0427], ["In", 0.665, 0.3315, 0.4059], ["O", 0.2727, 0.9986, 0.7045], ["O", 0.0987, 0.0186, 0.9821], ["O", 0.1389, 0.9772, 0.5211], ["O", 0.7887, 0.7244, 0.9008], ["O", 0.0583, 0.3701, 0.5261], ["O", 0.7359, 0.2664, 0.8816], ["O", 0.5138, 0.2459, 0.9992], ["O", 0.2833, 0.0582, 0.2952], ["O", 0.7568, 0.6509, 0.5121], ["Al", 0.7001, 0.5298, 0.6177], ["Al", 0.15, 0.3416, 0.1937], ["O", 0.1711, 0.4638, 0.7431], ["O", 0.0025, 0.7792, 0.4724], ["In", 0.3196, 0.977, 0.4816], ["O", 0.633, 0.3948, 0.7014], ["Al", 0.8773, 0.1578, 0.447], ["O", 0.2802, 0.1644, 0.9523], ["Al", 0.7812, 0.9312, 0.0063], ["Al", 0.1103, 0.6851, 0.5533], ["Al", 0.8908, 0.797, 0.808], ["Al", 0.644, 0.0293, 0.4885], ["O", 0.1031, 0.7856, 0.0385], ["O", 0.2124, 0.7493, 0.6456], ["O", 0.8852, 0.8406, 0.0939], ["O", 0.2826, 0.4093, 0.1511], ["O", 0.6133, 0.647, 0.698], ["Al", 0.43, 0.6041, 0.9483], ["O", 0.1635, 0.6112, 0.4263], ["In", 0.6243, 0.6079, 0.1116], ["O", 0.2033, 0.2962, 0.3384], ["Al", 0.555, 0.2525, 0.1501], ["Al", 0.2886, 0.8488, 0.7342], ["In", 0.3788, 0.2418, 0.3402]]}, "run_times": ["r²SCAN and HSE06 on the channel's crystal in our DFT code (4 atoms): 11 s on 16 vCPUs (Intel Xeon).", "melt and quench of the insulator on the channel with PET-MAD, 10 runs (302 atoms): 813 to 5,511 s each on 16 vCPUs (AMD EPYC, Intel Xeon).", "r²SCAN relaxation of the stack in our DFT code, 10 runs (392 atoms): 219 to 1,304 s each on 16 vCPUs (AMD EPYC, Intel Xeon).", "melt, quench and vibrations of the glass with PET-MAD, on its energy's gradient, 6 runs (125 atoms): 5,043 to 5,332 s each on 4 vCPUs (AMD EPYC).", "r²SCAN relaxation of the glass in our DFT code, 6 runs (125 atoms): 75 to 488 s each on 16 vCPUs (AMD EPYC, Intel Xeon).", "levels of the glass in our DFT code, once with HSE06 and twice with dielectric-dependent PBE0, 6 runs (125 atoms): 154 to 450 s each on 16 vCPUs (AMD EPYC, Intel Xeon)."]}